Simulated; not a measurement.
{"formula": "Ba8N2S", "space_group": "C2/m", "property": "plasma frequency and Fermi velocity", "method": {"name": "r²SCAN+rVV10", "program": "The DFT code and BoltzTraP2 26.3.1", "known_error": "In our tests on 28 metals, its plasma frequencies missed the measured ones by 13% in the median and were mostly too high, most of all in the magnets Fe and FeSn, at 1.7 and 2.6 times the measured."}, "notes": ["BoltzTraP2 interpolated the bands from 260 irreducible k-points. The sums over the Fermi surface are at 300 K, without spin–orbit coupling, averaged over magnetic domains. The plasma frequency is Drude's, unscreened. All electrons are taken to have one mean free path λ, which isn't calculated. Correlations that make electrons heavier are left out.", "These are the figures of the magnetic order that is given, and can change much with that order.", "The remaining notes are on the crystal's structure and ground state.", "r²SCAN+rVV10 can give a metal moments that are too large, or that the real one lacks, and can choose the wrong order."], "caution": "Some of these results are doubtful; see the notes after them.", "values": {"plasma_frequency_eV": 0.28, "rms_fermi_velocity_1e5_m_per_s": 1.21, "resistivity_times_mean_free_path_1e-16_ohm_m2": 790, "lowest_plasma_frequency_eV": 0.25, "highest_plasma_frequency_eV": 0.3, "resistivity_times_mean_free_path_along_best_axis_1e-16_ohm_m2": 694, "resistivity_times_mean_free_path_along_worst_axis_1e-16_ohm_m2": 950}, "structure": {"cell": {"a": 13.77, "b": 11.284, "c": 7.135, "beta": 89.66}, "sites": [["Ba", "4i", 0.1798, 0, 0.7152], ["Ba", "4i", 0.3736, 0, 0.2752], ["Ba", "8j", 0.1189, 0.1805, 0.2372], ["N", "4i", 0.1998, 0, 0.3682], ["S", "2a", 0, 0, 0]], "relaxed_in": "r²SCAN+rVV10", "starting_structure": "a calculated one from the Alexandria database"}, "ground_state": {"method": "r²SCAN+rVV10", "program": "dft", "energy_above_hull_meV_per_atom": null, "magnetic_order": "antiferromagnetic"}, "notes_on_the_results": {"notes": ["The plasma frequency is 0.30 eV along b, 0.29 at 10° from the normal to the ab plane and 0.25 at 10° from a, with a root mean square of 0.28. On their own k-mesh, these sums have 0.11 states per eV and atom at the Fermi level.", "The resistivity times λ is 694 × 10⁻¹⁶ Ω m² along b, 766 at 4° from the normal to the ab plane and 950 at 4° from a, with a harmonic mean of 790.", "In this method it has few carriers, whose number rests on a slight overlap of the bands, so these figures are only rough.", "The remaining notes are on the crystal's structure and ground state.", "The spin density's absolute value adds up to 3.64 μB per formula unit, and the moments within atomic spheres, without their signs, to 0.08. Before it's relaxed, this state lies 25 meV per atom below the one without spin. DFT often gives a crystal a spread spin that the real one lacks, so that spin, and any gap that it opens, may not be real.", "The lowest ferrimagnetic state lies 7.0 meV per atom above this one, with the full k-points and before either is relaxed.", "In its magnetic order, a distortion strains the crystal by up to 1.9% and shifts atoms by up to 0.09 Å, which is averaged out in the structure that is given.", "The ground state's bands, in r²SCAN+rVV10, touch or overlap only slightly, and that functional can close a real gap.", "The energy above the hull has no value, since the competing phases weren't searched for spins that no one atom holds, which could lower them too. The crystal's state without spin lies at least 59 meV per atom above the hull, by our list of measured and predicted phases in the same method, and perhaps much more."]}, "run_times": {"this_property": ["r²SCAN+rVV10 single point with band energies, 5 runs (22 atoms, 120 k-points, spin-polarised): from 4.3 min (bands at 36 k-points) to 8.6 min (bands at 260 k-points) on 16 vCPUs (Intel Xeon), summing to 36 min.", "BoltzTraP2, band interpolation and Boltzmann transport, 3 runs (22 atoms, 16 bands): from 4 s (36 irreducible k-points) to 5 s (101 irreducible k-points) on 4 vCPUs (AMD EPYC), summing to 13 s.", "Together these used 9.7 vCPU-hours."]}}